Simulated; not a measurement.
{"series": "The ions of ZrClₙ(OEt), in the gas", "what_changes": "the number of Cl ligands, n", "about": "These values are gathered from the members' own records, and the series may have further members that aren't given here. A pair of members is compared in the methods that have both. The methods disagree on it if two put it in opposite orders, each by more than any stated margin, and it's otherwise too close to tell if one is within that margin. Signs are counted likewise. A percentage is null where the mean size is within the margin. Agreement between methods doesn't show that they're right.", "quantities": [{"quantity": "the vertical ionisation energy, in eV", "methods_and_checks": ["Single points in PySCF, in a triple-zeta basis with diffuse functions (quadruple zeta for CCSD(T)), on ωB97X-D3(BJ) structures, with a shared spin–orbit shift and, unless the value is vertical, zero-point energy. A member may never have been made. The check that follows covers only the members that are marked as within it. On 24 measured vertical ionisation energies of transition metals' compounds (d⁰ and d¹⁰ halides and oxides, metallocenes and two carbonyls), ωB97M-V is off by a mean of 0.22 eV (2.3%), which passes the limit of 5% that was set beforehand, as do its trends."], "members": [{"member": "Zr(OEt)", "note": "In the reference determinant of B2GP-PLYP-D3(BJ), Zr(OEt) is a mixture of spins (⟨S²⟩ is 0.95, against 0.75 for a pure doublet), which makes B2GP-PLYP-D3(BJ) less sure.", "ωB97M-V": 5.99, "PBE0-D3(BJ)": 5.74, "r²SCAN-D4": 5.71, "B2GP-PLYP-D3(BJ)": 5.87, "CCSD(T)": 6.11}, {"member": "ZrCl(OEt)", "note": "The lowest state of ZrCl(OEt)⁺ at the neutral's structure differs from the neutral's by more than one electron's orbital, so a spectrum's first strong band may be another's. The singlet of ZrCl(OEt) lies too close to its triplet to be sure of its spin.", "ωB97M-V": 6.61, "PBE0-D3(BJ)": 6.73, "r²SCAN-D4": 6.75, "B2GP-PLYP-D3(BJ)": 6.68, "CCSD(T)": 6.74}, {"member": "ZrCl2(OEt)", "ωB97M-V": 7.31, "PBE0-D3(BJ)": 7.29, "r²SCAN-D4": 7.24, "B2GP-PLYP-D3(BJ)": 7.24, "CCSD(T)": 7.3}, {"member": "ZrCl3(OEt)", "ωB97M-V": 11.17, "PBE0-D3(BJ)": 10.69, "r²SCAN-D4": 10.32, "B2GP-PLYP-D3(BJ)": 11.3, "CCSD(T)": 11.32}], "agreement": {"margin": 0.05, "all methods": {"on_each_member's_sign": {"agree": 4, "disagree": 0}, "on_each_pair's_order": {"agree": 6, "disagree": 0}}, "PBE0-D3(BJ) against ωB97M-V": {"on_each_member's_sign": {"agree": 4, "disagree": 0}, "on_each_pair's_order": {"agree": 6, "disagree": 0}, "mean_difference": -0.157, "mean_absolute_difference_as_percent_of_the_mean_size": 2.8, "mean_absolute_difference_in_changes_between_members_as_percent_of_their_mean_size": 12.5}, "r²SCAN-D4 against ωB97M-V": {"on_each_member's_sign": {"agree": 4, "disagree": 0}, "on_each_pair's_order": {"agree": 6, "disagree": 0}, "mean_difference": -0.265, "mean_absolute_difference_as_percent_of_the_mean_size": 4.3, "mean_absolute_difference_in_changes_between_members_as_percent_of_their_mean_size": 19.6}, "B2GP-PLYP-D3(BJ) against ωB97M-V": {"on_each_member's_sign": {"agree": 4, "disagree": 0}, "on_each_pair's_order": {"agree": 6, "disagree": 0}, "mean_difference": 0.0025, "mean_absolute_difference_as_percent_of_the_mean_size": 1.3, "mean_absolute_difference_in_changes_between_members_as_percent_of_their_mean_size": 5.5}, "CCSD(T) against ωB97M-V": {"on_each_member's_sign": {"agree": 4, "disagree": 0}, "on_each_pair's_order": {"agree": 6, "disagree": 0}, "mean_difference": 0.0975, "mean_absolute_difference_as_percent_of_the_mean_size": 1.3, "mean_absolute_difference_in_changes_between_members_as_percent_of_their_mean_size": 3.0}}}, {"quantity": "the adiabatic ionisation energy, in eV", "methods_and_checks": ["Single points in PySCF, in a triple-zeta basis with diffuse functions (quadruple zeta for CCSD(T)), on ωB97X-D3(BJ) structures, with a shared spin–orbit shift and, unless the value is vertical, zero-point energy. A member may never have been made. Each ion has the lowest form that any start reached. Other isomers weren't searched for, and may lie lower. The check that follows covers only the members that are marked as within it. On 23 measured adiabatic ionisation energies of transition metals' compounds (small oxides, carbonyls, Cp compounds and three monofluorides), ωB97M-V is off by a mean of 0.22 eV (2.9%), which passes the limit of 5% that was set beforehand, as do its trends."], "members": [{"member": "Zr(OEt)", "note": "In the reference determinant of B2GP-PLYP-D3(BJ), Zr(OEt) is a mixture of spins (⟨S²⟩ is 0.95, against 0.75 for a pure doublet), which makes B2GP-PLYP-D3(BJ) less sure.", "ωB97M-V": 5.95, "PBE0-D3(BJ)": 5.69, "r²SCAN-D4": 5.67, "B2GP-PLYP-D3(BJ)": 5.82, "CCSD(T)": 6.06}, {"member": "ZrCl(OEt)", "note": "The singlet of ZrCl(OEt) lies too close to its triplet to be sure of its spin.", "ωB97M-V": 6.32, "PBE0-D3(BJ)": 6.35, "r²SCAN-D4": 6.32, "B2GP-PLYP-D3(BJ)": 6.31, "CCSD(T)": 6.36}, {"member": "ZrCl2(OEt)", "ωB97M-V": 7.08, "PBE0-D3(BJ)": 7.02, "r²SCAN-D4": 6.99, "B2GP-PLYP-D3(BJ)": 7.01, "CCSD(T)": 7.08}, {"member": "ZrCl3(OEt)", "ωB97M-V": 10.28, "PBE0-D3(BJ)": 10.08, "r²SCAN-D4": 9.96, "B2GP-PLYP-D3(BJ)": 10.43, "CCSD(T)": 10.53}], "agreement": {"margin": 0.05, "all methods": {"on_each_member's_sign": {"agree": 4, "disagree": 0}, "on_each_pair's_order": {"agree": 6, "disagree": 0}}, "PBE0-D3(BJ) against ωB97M-V": {"on_each_member's_sign": {"agree": 4, "disagree": 0}, "on_each_pair's_order": {"agree": 6, "disagree": 0}, "mean_difference": -0.123, "mean_absolute_difference_as_percent_of_the_mean_size": 1.9, "mean_absolute_difference_in_changes_between_members_as_percent_of_their_mean_size": 7.3}, "r²SCAN-D4 against ωB97M-V": {"on_each_member's_sign": {"agree": 4, "disagree": 0}, "on_each_pair's_order": {"agree": 6, "disagree": 0}, "mean_difference": -0.172, "mean_absolute_difference_as_percent_of_the_mean_size": 2.3, "mean_absolute_difference_in_changes_between_members_as_percent_of_their_mean_size": 8.4}, "B2GP-PLYP-D3(BJ) against ωB97M-V": {"on_each_member's_sign": {"agree": 4, "disagree": 0}, "on_each_pair's_order": {"agree": 6, "disagree": 0}, "mean_difference": -0.015, "mean_absolute_difference_as_percent_of_the_mean_size": 1.2, "mean_absolute_difference_in_changes_between_members_as_percent_of_their_mean_size": 6.5}, "CCSD(T) against ωB97M-V": {"on_each_member's_sign": {"agree": 4, "disagree": 0}, "on_each_pair's_order": {"agree": 6, "disagree": 0}, "mean_difference": 0.1, "mean_absolute_difference_as_percent_of_the_mean_size": 1.3, "mean_absolute_difference_in_changes_between_members_as_percent_of_their_mean_size": 6.0}}}, {"quantity": "the adiabatic electron affinity, in eV", "methods_and_checks": ["Single points in PySCF, in a triple-zeta basis with diffuse functions (quadruple zeta for CCSD(T)), on ωB97X-D3(BJ) structures, with a shared spin–orbit shift and, unless the value is vertical, zero-point energy. A member may never have been made. Each ion has the lowest form that any start reached. Other isomers weren't searched for, and may lie lower. The check that follows covers only the members that are marked as within it. On 36 measured adiabatic electron affinities of transition metals' compounds (mostly oxides and carbonyls, with only two halides), ωB97M-V is off by a mean of 0.20 eV (9.8%), which passes the limit of 12% that was set beforehand, as do its trends."], "members": [{"member": "Zr(OEt)", "note": "In the reference determinant of B2GP-PLYP-D3(BJ), Zr(OEt) is a mixture of spins (⟨S²⟩ is 0.95, against 0.75 for a pure doublet), which makes B2GP-PLYP-D3(BJ) less sure. In the reference determinant of B2GP-PLYP-D3(BJ), Zr(OEt)⁻ is a mixture of spins (⟨S²⟩ is 2.30, against 2.00 for a pure triplet), which makes B2GP-PLYP-D3(BJ) less sure.", "ωB97M-V": 0.33, "PBE0-D3(BJ)": 0.52, "r²SCAN-D4": 0.51, "B2GP-PLYP-D3(BJ)": 0.22, "CCSD(T)": 0.33}, {"member": "ZrCl(OEt)", "note": "The singlet of ZrCl(OEt) lies too close to its triplet to be sure of its spin.", "ωB97M-V": 1.12, "PBE0-D3(BJ)": 0.87, "r²SCAN-D4": 0.87, "B2GP-PLYP-D3(BJ)": 1.04, "CCSD(T)": 1.18}, {"member": "ZrCl2(OEt)", "ωB97M-V": 0.94, "PBE0-D3(BJ)": 0.79, "r²SCAN-D4": 0.73, "B2GP-PLYP-D3(BJ)": 0.9, "CCSD(T)": 1.02}, {"member": "ZrCl3(OEt)", "ωB97M-V": 1.03, "PBE0-D3(BJ)": 0.96, "r²SCAN-D4": 0.94, "B2GP-PLYP-D3(BJ)": 0.88, "CCSD(T)": 0.93}], "agreement": {"margin": 0.05, "all methods": {"on_each_member's_sign": {"agree": 4, "disagree": 0}, "on_each_pair's_order": {"agree": 4, "disagree": 2}}, "PBE0-D3(BJ) against ωB97M-V": {"on_each_member's_sign": {"agree": 4, "disagree": 0}, "on_each_pair's_order": {"agree": 5, "disagree": 1}, "mean_difference": -0.07, "mean_absolute_difference_as_percent_of_the_mean_size": 19.3, "mean_absolute_difference_in_changes_between_members_as_percent_of_their_mean_size": 56.9}, "r²SCAN-D4 against ωB97M-V": {"on_each_member's_sign": {"agree": 4, "disagree": 0}, "on_each_pair's_order": {"agree": 5, "disagree": 1}, "mean_difference": -0.0925, "mean_absolute_difference_as_percent_of_the_mean_size": 21.3, "mean_absolute_difference_in_changes_between_members_as_percent_of_their_mean_size": 57.3}, "B2GP-PLYP-D3(BJ) against ωB97M-V": {"on_each_member's_sign": {"agree": 4, "disagree": 0}, "on_each_pair's_order": {"agree": 5, "disagree": 0, "too_close_to_tell": 1}, "mean_difference": -0.095, "mean_absolute_difference_as_percent_of_the_mean_size": 11.1, "mean_absolute_difference_in_changes_between_members_as_percent_of_their_mean_size": 14.6}, "CCSD(T) against ωB97M-V": {"on_each_member's_sign": {"agree": 4, "disagree": 0}, "on_each_pair's_order": {"agree": 5, "disagree": 1}, "mean_difference": 0.01, "mean_absolute_difference_as_percent_of_the_mean_size": 7.0, "mean_absolute_difference_in_changes_between_members_as_percent_of_their_mean_size": 24.4}}}, {"quantity": "the peak of the total cross section for ionisation by electrons, in Å²", "methods_and_checks": ["The binary-encounter-Bethe (BEB) model, on PySCF's Hartree–Fock orbitals with its threshold moved to DFT's ionisation energy, or on G₀W₀'s levels from ωB97X-D3(BJ). Both have core potentials beyond Ne. On 1 measured peak cross section of a transition metal's compound, BEB on Hartree–Fock's levels is off by 0.30 Å² (2.0%), but that is too few to judge."], "members": [{"member": "Zr(OEt)", "note": "In the reference determinant of B2GP-PLYP-D3(BJ), Zr(OEt) is a mixture of spins (⟨S²⟩ is 0.95, against 0.75 for a pure doublet), which makes B2GP-PLYP-D3(BJ) less sure.", "BEB on Hartree–Fock's levels": 12.7, "BEB on G₀W₀'s levels": 14.7}, {"member": "ZrCl(OEt)", "note": "The singlet of ZrCl(OEt) lies too close to its triplet to be sure of its spin.", "BEB on Hartree–Fock's levels": 15.1, "BEB on G₀W₀'s levels": 16.9}, {"member": "ZrCl2(OEt)", "BEB on Hartree–Fock's levels": 16.8, "BEB on G₀W₀'s levels": 19.1}, {"member": "ZrCl3(OEt)", "BEB on Hartree–Fock's levels": 19.1, "BEB on G₀W₀'s levels": 21.6}], "agreement": {"BEB on G₀W₀'s levels against BEB on Hartree–Fock's levels": {"on_each_member's_sign": {"agree": 4, "disagree": 0}, "on_each_pair's_order": {"agree": 6, "disagree": 0}, "mean_difference": 2.15, "mean_absolute_difference_as_percent_of_the_mean_size": 13.5, "mean_absolute_difference_in_changes_between_members_as_percent_of_their_mean_size": 11.5}}}, {"quantity": "the mean static electronic polarisability, in Å³", "methods_and_checks": ["ωB97M-V without its VV10 term, in PySCF, with all electrons in x2c-TZVPPall and diffuse functions. The polarisability is the electronic part alone, from the dipole in small static fields. The check that follows covers only the members that are marked as within it. On 16 measured polarisabilities (of hydrides, halides, three metallocenes and OsO4), ωB97M-V is off by a mean of 0.31 Å³ (3.6%), which passes the limit of 6% that was set beforehand, as do its trends."], "members": [{"member": "Zr(OEt)", "note": "In the reference determinant of B2GP-PLYP-D3(BJ), Zr(OEt) is a mixture of spins (⟨S²⟩ is 0.95, against 0.75 for a pure doublet), which makes B2GP-PLYP-D3(BJ) less sure.", "ωB97M-V": 21.9}, {"member": "ZrCl(OEt)", "note": "The singlet of ZrCl(OEt) lies too close to its triplet to be sure of its spin.", "ωB97M-V": 17.8}, {"member": "ZrCl2(OEt)", "ωB97M-V": 15.6}, {"member": "ZrCl3(OEt)", "ωB97M-V": 16.8}]}]}